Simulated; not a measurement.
{"material": "amorphous As₂₈Ge₁₇Se₅₅", "family": "selector and phase-change alloys", "design": {"base": "Se", "second": "As", "second_percent": 28, "third": "Ge", "third_percent": 17, "fourth": null, "fourth_percent": 0}, "nominal_atomic_percent": {"As": 28.0, "Ge": 17.0, "Se": 55.0}, "method": "One cell of this glass, which learned potentials quenched from the melt and DFT then relaxed. One cell's values scatter about the glass's. The melts were cooled under a load, which was chosen to bring six trial glasses near their measured densities. So fast a quench leaves more disorder than a real glass has, and the composition may really crystallise or unmix. VASP then calculated the cells in r²SCAN+rVV10 at one k-point, without spin. A cell counts as relaxed if no force is over 0.15 eV/Å. A learned potential proposes how the ions follow a strain or a field, and directions in which it slides are pinned. That can leave one cell's modulus a fifth too high. The moduli are Voigt's averages, an upper bound. Neighbours are counted within 0.4 Å of the sum of their covalent radii but not across four-membered rings, and their means are over the atoms. The mean bond length averages each kind of bond's median. The formation energy is from the elements' crystals and molecules, whose runs had their own cutoff and k-meshes, with no correction. The electrons' responses are plain r²SCAN's. The spectrum is of independent electrons on a finer mesh, with the empty bands raised by HSE06's shift. Tauc's line is fitted where α is 100,000 to 400,000 per cm. The index is at 1550 nm, from that spectrum alone. The index leaves out the defects' absorption, below the Tauc gap or under 0.25 eV in r²SCAN. A nearly gapless cell's index can be a fifth from the others'.", "check_against_measurements": {"summary": "Against measurements on chalcogenide films and glasses, this method's mean error, and its root-mean-square error in a change, were: density 3% low and 4% (32 cases, and 1 with no value); Young's modulus 14% low and 20% (32 cases); index 7% high and 11% (18 cases); dielectric constant κ 4% high and 24% (8 cases, and 2 with no value); Tauc gap 22% low and 29% (27 cases). Over amorphous materials of all sorts, they were 1% high and 2% for 50 bond lengths, and 1% high and 13% for 53 coordination numbers. Between like materials the Tauc gap did no better than predicting no change. There were too few cases to judge dielectric constant κ. No formation energy or thermal conductivity was compared.", "properties": {"density": {"bar": "met", "least_change_taken_as_resolved": "10%"}, "Young's modulus": {"bar": "missed, with an error in a change of 20%, against a bar of 13% and 44% for predicting no change", "least_change_taken_as_resolved": "22%"}, "refractive index": {"bar": "missed, with an error in a change of 11%, against a bar of 3.5% and 22% for predicting no change", "least_change_taken_as_resolved": "13%"}, "mean bond length": {"bar": "missed, with an error in a change of 2.7% among films, against a bar of 2% and 22% for predicting no change", "least_change_taken_as_resolved": "4%"}, "mean coordination number": {"bar": "missed, with an error in a change of 13% (15% among films), against a bar of 10% and 69% for predicting no change", "least_change_taken_as_resolved": "17%"}}, "failed": {"Tauc gap, between like materials": "an error in a change of 29%, against a bar of 9% and 24% for predicting no change"}}, "atoms_in_the_cell": {"As": 28, "Ge": 17, "Se": 55}, "density_g_per_cm3": 4.349, "youngs_modulus_gpa": 18.756, "mean_coordination": 2.6, "mean_bond_length_angstrom": 2.413, "formation_energy_ev_per_atom": -0.105, "static_dielectric_constant": 10.622, "refractive_index": 2.763, "tauc_gap_ev": 1.659, "bulk_modulus_gpa": 13.465, "shear_modulus_gpa": 7.397, "electronic_dielectric_constant": 7.294, "hse06_gap_between_levels_at_gamma_ev": 1.573, "failures": [], "structure_from_the_learned_potential": {"cubic_cell_side_angstrom": 14.297, "positions_angstrom": {"As": [[7.573, 0.074, 5.542], [4.588, 3.162, 1.412], [6.64, 12.176, 10.467], [4.611, 10.137, 2.52], [6.606, 10.894, 3.759], [12.346, 0.539, 7.922], [12.686, 10.13, 12.624], [9.712, 13.839, 11.247], [7.716, 6.712, 8.434], [2.537, 3.445, 14.181], [4.638, 9.235, 9.229], [9.001, 2.85, 7.84], [5.172, 7.513, 0.518], [1.538, 10.042, 6.05], [9.988, 11.508, 10.509], [13.191, 11.841, 2.061], [6.718, 7.892, 12.858], [14.122, 8.743, 0.894], [3.257, 7.143, 9.302], [9.094, 8.337, 3.78], [0.616, 8.092, 3.175], [2.916, 1.045, 13.953], [5.28, 10.773, 12.0], [1.275, 7.227, 13.781], [3.513, 6.446, 6.979], [13.134, 14.177, 13.336], [6.09, 4.847, 8.277], [0.997, 2.769, 7.187]], "Ge": [[10.9, 4.792, 2.629], [10.597, 5.435, 9.115], [3.278, 13.208, 11.378], [12.036, 13.169, 5.107], [13.127, 3.948, 13.967], [10.127, 10.103, 5.135], [2.539, 10.602, 8.998], [4.674, 13.365, 3.965], [13.112, 6.886, 11.23], [10.847, 13.187, 13.35], [1.679, 4.817, 4.541], [7.95, 5.107, 0.536], [4.395, 2.474, 5.267], [10.184, 1.924, 0.573], [12.568, 7.794, 3.966], [3.617, 8.643, 5.941], [9.81, 12.206, 8.152]], "Se": [[12.382, 11.532, 10.622], [8.895, 6.337, 10.509], [3.455, 8.204, 13.322], [0.428, 0.458, 7.736], [7.908, 9.672, 2.176], [3.05, 11.695, 3.518], [11.855, 1.978, 13.082], [7.48, 13.699, 12.118], [12.189, 12.32, 7.408], [11.955, 5.523, 4.605], [4.786, 13.354, 9.543], [4.896, 5.584, 10.229], [13.65, 14.105, 1.365], [4.392, 12.546, 13.371], [8.493, 5.02, 2.828], [11.372, 8.153, 12.225], [0.483, 2.97, 1.08], [4.276, 8.074, 3.731], [12.216, 9.193, 5.867], [8.72, 7.162, 13.985], [8.608, 3.181, 13.61], [8.804, 10.376, 7.097], [7.217, 10.214, 13.276], [5.507, 9.537, 7.03], [6.799, 2.402, 5.363], [5.53, 13.32, 6.186], [0.596, 2.733, 4.804], [5.284, 1.56, 14.088], [3.384, 2.29, 7.414], [14.154, 12.656, 4.216], [1.594, 11.601, 10.931], [9.362, 5.572, 7.034], [8.494, 14.266, 7.922], [11.287, 2.462, 2.593], [12.641, 6.642, 8.902], [2.347, 1.058, 11.624], [0.755, 9.205, 8.208], [11.786, 5.697, 0.589], [0.822, 10.927, 0.912], [0.944, 5.824, 2.526], [3.484, 1.068, 3.529], [13.692, 4.597, 11.755], [10.949, 3.069, 9.304], [0.754, 8.185, 11.607], [6.525, 13.006, 2.54], [7.319, 3.127, 9.466], [10.836, 10.911, 14.006], [2.546, 11.977, 7.062], [11.635, 1.159, 5.695], [10.987, 8.407, 2.302], [10.239, 12.209, 3.947], [1.175, 6.139, 6.447], [9.558, 14.013, 0.901], [5.579, 5.096, 14.241], [4.053, 4.616, 4.262]]}}, "structure_relaxed_by_dft": {"cubic_cell_side_angstrom": 14.311, "positions_angstrom": {"As": [[7.663, 0.115, 5.696], [4.991, 2.802, 1.905], [6.487, 12.071, 10.465], [4.472, 10.09, 2.37], [6.53, 10.714, 3.587], [11.902, 0.959, 8.086], [12.526, 10.072, 12.541], [9.591, 13.725, 11.189], [7.65, 7.195, 7.677], [2.746, 3.096, 0.756], [4.545, 9.436, 9.159], [9.295, 3.523, 7.631], [5.224, 7.194, 0.611], [1.419, 10.295, 5.953], [9.862, 11.409, 10.327], [13.274, 11.996, 1.921], [6.611, 7.573, 12.834], [14.168, 8.639, 1.01], [3.199, 7.307, 9.232], [9.145, 8.334, 3.681], [0.604, 7.929, 3.271], [3.15, 0.744, 0.156], [5.138, 10.569, 11.938], [1.175, 7.099, 13.815], [3.424, 6.62, 6.886], [13.141, 13.973, 12.989], [6.237, 5.099, 8.186], [1.016, 2.955, 7.684]], "Ge": [[11.128, 4.669, 2.405], [10.266, 6.39, 9.758], [3.184, 13.213, 11.587], [12.003, 13.215, 5.149], [13.642, 3.956, 13.852], [10.166, 10.151, 4.984], [2.465, 10.82, 8.917], [4.792, 13.299, 4.113], [13.213, 6.943, 11.036], [10.828, 13.067, 13.227], [1.577, 4.634, 4.636], [8.084, 4.911, 0.482], [4.316, 2.339, 5.576], [10.478, 1.856, 0.347], [12.542, 7.653, 3.942], [3.46, 8.834, 5.847], [9.853, 12.214, 7.982]], "Se": [[12.261, 11.366, 10.476], [8.358, 8.077, 9.757], [3.483, 7.719, 13.35], [0.003, 0.864, 8.387], [7.939, 9.612, 2.022], [3.095, 11.703, 3.52], [12.078, 1.85, 12.822], [7.454, 13.352, 12.253], [12.167, 12.173, 7.289], [11.967, 5.374, 4.501], [4.691, 13.491, 9.754], [4.978, 5.869, 10.089], [13.881, 14.129, 0.975], [4.272, 12.249, 13.467], [8.734, 4.912, 2.733], [11.416, 7.963, 12.274], [1.041, 2.631, 2.237], [4.205, 8.089, 3.688], [12.143, 9.086, 5.815], [8.738, 6.949, 13.771], [8.74, 3.023, 13.527], [8.654, 10.61, 6.749], [7.099, 9.928, 13.134], [5.363, 9.741, 6.931], [6.714, 2.401, 5.72], [5.697, 13.201, 6.307], [0.526, 2.644, 5.354], [5.536, 1.244, 0.192], [3.366, 2.119, 7.737], [14.111, 12.909, 4.076], [1.45, 11.792, 10.835], [9.708, 5.968, 7.211], [8.576, 14.285, 8.001], [11.479, 2.329, 2.422], [12.479, 7.293, 8.848], [2.345, 1.015, 12.207], [0.721, 9.38, 8.135], [11.802, 5.485, 0.307], [0.89, 10.809, 0.971], [0.854, 5.588, 2.581], [3.489, 0.938, 3.776], [13.531, 4.669, 11.444], [11.431, 3.274, 8.716], [0.783, 8.269, 11.747], [6.569, 12.943, 2.588], [7.837, 3.884, 9.524], [10.614, 10.799, 13.846], [2.461, 12.225, 6.992], [11.535, 1.19, 5.669], [11.056, 8.348, 2.219], [10.357, 12.213, 3.766], [1.105, 6.211, 6.409], [9.701, 13.997, 0.784], [5.683, 4.77, 0.169], [3.975, 4.429, 4.461]]}}, "run_times": ["melt and quench on a learned NEP in LAMMPS, and an anneal on PET-MAD-S 1.6, 6 runs (100 atoms): 1,103 to 1,151 s each on 4 vCPUs (AMD EPYC).", "r²SCAN+rVV10 relaxation in VASP, 6 runs (100 atoms): 628 to 1,268 s each on 16 vCPUs (AMD EPYC, Intel Xeon).", "r²SCAN response to a field in VASP, 4 runs (100 atoms): 1,209 to 2,329 s each on 16 vCPUs (AMD EPYC, Intel Xeon).", "r²SCAN+rVV10 force constants in VASP, 4 runs (100 atoms): 415 to 793 s each on 16 vCPUs (AMD EPYC, Intel Xeon).", "r²SCAN+rVV10 elastic constants in VASP, 6 runs (100 atoms): 778 to 972 s each on 16 vCPUs (AMD EPYC, Intel Xeon).", "HSE06 levels in VASP, 4 runs (100 atoms): 146 to 194 s each on 16 vCPUs (AMD EPYC, Intel Xeon).", "r²SCAN optical spectrum in VASP, 4 runs (100 atoms): 339 to 543 s each on 16 vCPUs (AMD EPYC, Intel Xeon)."]}